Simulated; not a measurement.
{"formula": "Ca11Mn2N10", "space_group": "Cm", "property": "spontaneous polarisation and its reversal", "method": {"name": "r²SCAN, by the Berry phase along a path from a relaxed non-polar structure, at 0 K", "program": "The DFT code, with our own scripts for that structure, the path, the branch and the barrier", "known_error": "In our tests on 22 ferroelectric phases, the polarisation at 0 K was typically 28% from the one measured at finite temperature and usually too high, by half or more in all five with barriers under 5 meV per atom. At worst it was 6.6 times the measured one in SrBi₂Ta₂O₉ and 3.5 times in Sn₂P₂S₆, or 1.9 and 2.3 times other published values, which we took up only after seeing those misses. No measurement tests the barrier or the field."}, "notes": ["The polarisation is the change from the reference, a non-polar structure halfway to the reversed crystal, on the one branch that the Berry phase follows over 7 points of a path from there to the crystal, which are interpolated and not relaxed. It is the charge that this route carries, and one that moves other atoms, or turns whole molecules, can give another size or the opposite sign.", "The components add as vectors along the cell's oblique axes, and so aren't projections.", "The reference was relaxed with its symmetry held, and is given with its own axes, origin and order of sites.", "The shifts of the crystal's sites run from the reference to the crystal, and are measured from the mean of the N atoms.", "The reference is the top of the path. Another route could be easier.", "The ideal field comes from the path's steepest slope of the energy against the polarisation, with the whole crystal turning over at once. Real crystals switch at far lower fields, by moving the walls between domains, if they don't break down first.", "The search went on to far references, which take a large shear, or a shift of over 1.2 Å for some atom or 0.56 Å as a root mean square.", "Of three far references that were found, DFT was given only the two that a learned potential, PET-OMat, chose after relaxing each itself. No value here is the potential's.", "References were sought only in the crystal's primitive cell. An antipolar order that needs a larger cell wasn't tried, and could lie far lower, even below the crystal.", "The remaining notes are on the crystal's structure and ground state.", "r²SCAN can choose the wrong magnetic order, or give one to a crystal that really has none."], "caution": "Some of these results are doubtful; see the notes after them.", "structure": {"cell": {"a": 6.327, "b": 10.416, "c": 12.293, "beta": 93.53}, "sites": [["Ca", "2a", 0, 0, 0], ["Ca", "2a", 0.2025, 0, 0.3627], ["Ca", "2a", 0.4202, 0, 0.6184], ["Ca", "4b", 0.017, 0.1951, 0.6103], ["Ca", "4b", 0.1007, 0.3066, 0.3794], ["Ca", "4b", 0.4097, 0.2154, 0.8655], ["Ca", "4b", 0.4544, 0.1965, 0.1186], ["Mn", "2a", 0.7884, 0, 0.2407], ["Mn", "2a", 0.8301, 0, 0.7476], ["N", "2a", 0.0878, 0, 0.7282], ["N", "2a", 0.5148, 0, 0.2555], ["N", "4b", 0.1637, 0.1965, 0.9957], ["N", "4b", 0.1873, 0.3577, 0.7296], ["N", "4b", 0.3073, 0.166, 0.494], ["N", "4b", 0.4088, 0.3575, 0.2641]], "relaxed_in": "r²SCAN", "starting_structure": "a calculated one from the Alexandria database"}, "values": {"spontaneous_polarisation_μC_per_cm2": 26.3, "switching_barrier_upper_bound_meV_per_atom": 38.1, "polar_well_depth_upper_bound_meV_per_atom": 38.1, "ideal_switching_field_upper_bound_MV_per_cm": 26.4, "its_components_along_the_axes_μC_per_cm2": {"a": 26.2, "c": -0.9}, "quanta_between_branches_μC_per_cm2": {"a": 25.1, "c": 48.7}, "shifts_along_the_polarisation_Å": {"Ca1": 1.11, "Ca2": 0.07, "Ca3": -0.21, "Ca4": -0.17, "Ca5": -0.02, "Ca6": 0.77, "Ca7": 0.61, "Mn1": 0.16, "Mn2": -0.34, "N1": -0.36, "N2": 0.09, "N3": 0.57, "N4": -0.34, "N5": -0.1, "N6": 0.01}, "reference_band_gap_eV": 0.33, "reference_energy_above_the_crystal_meV_per_atom": 38.1, "reference_structure": {"space_group": "C2/m", "cell": {"a": 6.384, "b": 10.161, "c": 12.484, "beta": 96.89}, "sites": [["Ca", "2a", 0, 0, 0], ["Ca", "4i", 0.3691, 0, 0.3717], ["Ca", "8j", 0.0351, 0.3018, 0.1279], ["Ca", "8j", 0.2201, 0.1945, 0.6141], ["Mn", "4i", 0.061, 0, 0.7545], ["N", "4e", 0.25, 0.25, 0], ["N", "4h", 0, 0.3341, 0.5], ["N", "4i", 0.3235, 0, 0.7453], ["N", "8j", 0.0844, 0.1405, 0.2753]]}}, "ground_state": {"method": "r²SCAN", "program": "dft", "energy_above_hull_meV_per_atom": 79, "magnetic_order": "ferromagnetic", "kind_of_order_is_decided_in_this_method": false}, "notes_on_the_results": {"notes": ["The path has a gap at every point that was calculated.", "A far one, in space group P-1, lies 375 meV per atom above the crystal. It gives no polarisation, since its moments aren't the crystal's.", "A far one, in space group P-1, lies 456 meV per atom above the crystal. It gives no polarisation, since it came out with no gap, or one under 0.15 eV, which in a magnet may be a failing of the calculation.", "The remaining notes are on the crystal's structure and ground state.", "The magnetic order is undecided, since the lowest states are too close to rank with confidence.", "Without a U, the gap in r²SCAN of a compound with moments on an open d shell can be several times too narrow."]}, "run_times": {"this_property": ["r²SCAN relaxation, 5 runs (23 atoms, spin-polarised): from 25 s (50 k-points, 7 steps) to 4.4 min (96 k-points, 16 steps) on 16 vCPUs (Intel Xeon), summing to 8.6 min.", "r²SCAN single point, 3 runs (23 atoms, spin-polarised): from 21 s to 61 s (both of those: 108 k-points) on 16 vCPUs (Intel Xeon), summing to 2.3 min.", "r²SCAN single point with band energies, 7 runs (23 atoms, spin-polarised): from 20 s (108 k-points, bands at 11 k-points) to 2.4 min (96 k-points, bands at 132 k-points) on 16 vCPUs, summing to 7.7 min.", "r²SCAN single point with Berry-phase polarisation, 7 runs (23 atoms, 32 k-points, spin-polarised): 13 to 36 s each on 16 vCPUs, summing to 2.5 min.", "The learned potential PET-OMat, screening of polarisation-switching paths (23 atoms, 3 paths): 17 s on 4 vCPUs (Intel Xeon).", "Together these used 5.7 vCPU-hours."]}}